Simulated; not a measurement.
{"step": "Sc(Me-amd)3* → Sc(Me-amd)2* + Me-amd*", "abbreviations": {"Me-amd": "N,N'-dimethylacetamidinate, C4H9N2"}, "face": "Al₃Sc(111)", "about": "Part of a network of reactions for the thermal atomic layer deposition of Al3Sc on itself. The slab was cut from the crystal at rev-vdW-DF2's lattice (a = 4.094 Å), and is 7.3 Å thick, with its lowest 50% of atoms held and Al and Sc outermost. In rev-vdW-DF2 it had the lowest surface energy of 9 endings of 5 low-index faces that aren't polar, each in its smallest cell, at chemical potentials midway between those of the film's equilibria with its two neighbouring solids. In rev-vdW-DF2's tests of this slab with Cl, CO and an adatom, a finer k-mesh than the energies' moved an energy of adsorption by up to 0.03 eV (2.3%), a wider cell (where the site was the same) by 0.04 eV (2.8%), and more held layers by 0.11 eV (7.6%), where the percentages are of those energies' mean size.", "method": "Plane-wave PAW DFT in our DFT code. rev-vdW-DF2 made the structures and vibrations, from starts that learned potentials proposed, and r²SCAN+rVV10, optB88-vdW and RPBE are single points on those structures. optB88-vdW is close kin to rev-vdW-DF2, so their agreement shows little, and RPBE has no dispersion, so it binds large fragments too weakly. A star marks what is adsorbed. Each fragment is alone in its cell on a clean face, where a film that grows is crowded and rough. Energies are electronic, with no zero-point energy unless they say so. The slab is Al84Sc28, with its lowest 56 atoms held, in a cell of 2.03 nm² by 27.5 Å, with a dipole correction. Its k-mesh is 2×2 shifted for structures and 2×2 shifted for energies, which are extrapolated from a Gaussian smearing of 0.2 eV. Each energy had a search for lower electronic states. rev-vdW-DF2's also tested for a magnet, and the other methods have spin only where it found one. Wavenumbers are with the slab held still, so by the reduced mass the stretch of a bond to one of its atoms is too low, by up to about half where that atom is much the lighter. Reactants and products are each at their lowest found, and apart, from runs that aren't among those timed here. For a metal complex that any cycle doses, a whole silane, H2, O2, O3 and N2O, that is only among the forms in which it lands from the gas. Free molecules and solids were relaxed in rev-vdW-DF2 too, in cells and meshes of their own, and each method has one cutoff for them and the slab. Atoms count as bonded within 1.22 times the sum of their covalent radii plus 0.1 Å, and hollows of different stacking aren't told apart.", "search": "The learned potential PET-MAD began 32 scans, and refined the lowest, which it also tried at 24 other places. Another learned potential climbed from 32 copies of the lowest tops. DFT tried 3 of the lowest paths, and a lower one may exist. Moves between sites and conformers are taken to be faster than the step. One calculator jumped between all these structures, which is the likely cause of any warning on its trajectory's energy.", "known_errors": ["Against 15 barriers of small molecules on Ru, Rh, Ir and NiAl, derived from measurements (three are those of functionals that match molecular beams, one of them RPBE), the mean absolute error was 0.41 eV (46% of the mean size) in rev-vdW-DF2, 0.50 (55%) in r²SCAN+rVV10, 0.35 (39%) in optB88-vdW and 0.16 (18%) in RPBE. On average rev-vdW-DF2 put the 7 from the gas 0.56 eV (77%) too low, the 5 splittings on the surface 0.29 eV (31%) too low and the 3 recombinations 0.28 eV (22%) too high. In rev-vdW-DF2, 29 differences between them of over 0.2 eV (0.87 on average) were 58% off, and 86% had the right sign. So rev-vdW-DF2 missed our pass mark (0.2 eV and 25%, with differences under 50% off and 85% right in sign). RPBE met it. Trends between faces are barely tested. No measured case had a halogen, a precursor or a large ligand, or was on Mo or a silicide.", "In all 26 whole reactions that were checked against tabulated enthalpies (of metal halides, carbonyls and RuO₄), all four methods put the way from the gaseous precursor to the film too far uphill, by a mean 1.6 to 1.9 eV a molecule (47% to 57% of the mean size). Their spread doesn't show this error, and how it's shared among the steps is unknown.", "A random 162 steps were searched again on PET-MAD alone, about three times as hard and from another seed. In rev-vdW-DF2 its top was over 0.1 eV lower (about 14% of a typical barrier) in 24, and that much higher in 11. Only 10 of the lower ones were converged saddles that lead to the products, and those were at most 0.5 eV lower.", "As a test of the program alone, VASP made r²SCAN+rVV10 single points on the same structures for 1099 steps of smaller fragments without spin. Its barriers differed from our DFT code's by a mean 0.004 eV (0.6% of their mean size), and by at most 0.03."], "outcome": "The top is a saddle that was converged on DFT's forces, with a negative curvature along its mode. DFT relaxations from its two sides gave the structures before and after it. Those could stop at 0.05 eV/Å, so either may be a shelf and no true minimum.", "top_above_the_reactants_eV": {"rev-vdW-DF2": 0.18, "r²SCAN+rVV10": 0.21, "optB88-vdW": 0.17, "RPBE": 0.14, "range": "0.07 eV, 40% of their mean size (0.04 eV without RPBE)"}, "top_above_the_free_molecule_eV": {"rev-vdW-DF2": -2.43, "r²SCAN+rVV10": -2.52, "optB88-vdW": -2.61, "RPBE": 0.38, "range": "2.99 eV, 151% of their mean size (0.18 eV without RPBE)", "signs": "differ, but only by RPBE's"}, "reaction_energy_eV": {"rev-vdW-DF2": -0.33, "r²SCAN+rVV10": -0.36, "optB88-vdW": -0.28, "RPBE": -0.38, "range": "0.10 eV, 30% of their mean size (0.08 eV without RPBE)", "signs": "agree"}, "rates": {"about": "By transition-state theory, at kT/h over the highest in free energy of the top and the two sides, with no tunnelling, diffusion or count of equivalent paths. Where two fragments meet, a constant is per site, and is to be multiplied by both coverages. The adsorbate's atoms vibrate harmonically on a rigid slab, with imaginary modes and those under 50 cm⁻¹ raised to that, which understates the entropy of what is loosely bound.", "°C": [200, 300, 400], "forward": {"rev-vdW-DF2_zero_point_change_to_the_top_eV": 0.0, "rev-vdW-DF2_prefactor_over_the_top_at_300_°C_per_s": "1.5e+12", "log10_rate_constant_per_s": {"rev-vdW-DF2": [10.2, 10.6, 10.8], "r²SCAN+rVV10": [9.9, 10.3, 10.6], "optB88-vdW": [10.3, 10.6, 10.8], "RPBE": [10.6, 10.9, 11.1], "range": [0.7, 0.6, 0.5], "range_without_RPBE": [0.4, 0.3, 0.2]}}, "backward": {"rev-vdW-DF2_zero_point_change_to_the_top_eV": 0.06, "rev-vdW-DF2_prefactor_over_the_top_at_300_°C_per_s": "7.9e+11", "log10_rate_constant_per_s": {"rev-vdW-DF2": [5.8, 6.8, 7.6], "r²SCAN+rVV10": [5.1, 6.3, 7.1], "optB88-vdW": [6.4, 7.3, 8.0], "RPBE": [5.7, 6.8, 7.5], "range": [1.3, 1.0, 0.9], "range_without_RPBE": [1.3, 1.0, 0.9]}}, "from_the_gas": {"about": "Of an ideal gas that is trapped at every collision, and then either leaves or takes this step, on 15 sites a nm².", "collisions_per_site_and_s_at_10_Pa": [4700.0, 4200.0, 3900.0], "log10_chance_per_collision": {"rev-vdW-DF2": [0.0, 0.0, 0.0], "r²SCAN+rVV10": [0.0, 0.0, 0.0], "optB88-vdW": [0.0, 0.0, 0.0], "RPBE": [-15.3, -14.4, -13.7], "range": [15.3, 14.4, 13.7], "range_without_RPBE": [0.0, 0.0, 0.0]}}}, "in_rev-vdW-DF2": {"apart": {"Sc(Me-amd)3*": "Sc to 3 Al and 1 Sc; N to 1 Sc (×2); N to 1 Al", "Sc(Me-amd)2*": "Sc to 3 Al and 1 Sc; N to 1 Sc", "Me-amd*": "N to 1 Al and 1 Sc (×2); C to 1 Al and 1 Sc"}, "along_the_path": {"before": {"eV_against_the_top_on_the_structures_mesh": -0.03, "parting_Sc1–N42_Å": 2.51, "bonded": "Sc to 3 Al and 1 Sc; N to 1 Sc (×2); N to 1 Al (×2)"}, "top": {"eV_against_the_top_on_the_structures_mesh": 0.0, "parting_Sc1–N42_Å": 2.79, "bonded": "Sc to 3 Al and 1 Sc; N to 1 Sc (×2); N to 1 Al"}, "after": {"eV_against_the_top_on_the_structures_mesh": -0.13, "parting_Sc1–N42_Å": 3.9, "bonded": "Sc to 3 Al and 1 Sc; N to 1 Sc (×2); N to 1 Al"}}, "at_the_top": {"bonds_to_the_slab_Å": {"Sc1–Al(s)": [2.82, 3.23, 3.33], "Sc1–Sc(s)": [3.66], "N21–Sc(s)": [2.38], "N36–Al(s)": [1.98], "N42–Sc(s)": [2.27]}, "own_bonds_Å": {"Sc1–N6": 2.18, "C2–N6": 1.45, "Sc1–C7": 2.6, "N6–C7": 1.33, "C7–C8": 1.51, "Sc1–N12": 2.19, "C7–N12": 1.34, "N12–C13": 1.45, "Sc1–N21": 2.4, "C17–N21": 1.47, "Sc1–C22": 2.65, "N21–C22": 1.36, "C22–C23": 1.5, "Sc1–N27": 2.21, "C22–N27": 1.33, "N27–C28": 1.45, "C32–N36": 1.47, "N36–C37": 1.34, "C37–C38": 1.51, "C37–N42": 1.35, "N42–C43": 1.47}, "bader_charge_e": -0.59, "bader_charges_e": {"Sc1": 1.75, "C2": 0.35, "N6": -1.2, "C7": 0.98, "C8": 0.0, "N12": -1.2, "C13": 0.37, "C17": 0.3, "N21": -1.22, "C22": 0.94, "C23": 0.01, "N27": -1.26, "C28": 0.34, "C32": 0.32, "N36": -1.36, "C37": 0.99, "C38": 0.01, "N42": -1.22, "C43": 0.3}, "work_function_eV": {"clean": 4.43, "with_it": 3.0}, "d_band_centre_of_the_bonded_atoms_when_clean_eV": 1.96, "largest_move_of_a_slab_atom_Å": 0.34, "wavenumbers_cm-1": "21i 38 41 47 62 70 73 77 85 86 97 100 105 119 128 134 141 151 158 171 179 195 196 217 224 228 238 243 249 253 265 270 270 291 300 311 336 347 351 359 363 417 509 518 534 540 543 550 565 571 599 780 784 801 930 940 943 995 996 1004 1017 1020 1051 1068 1074 1077 1083 1087 1088 1093 1101 1107 1122 1124 1128 1131 1141 1194 1333 1333 1340 1345 1356 1369 1376 1378 1393 1397 1399 1403 1412 1414 1418 1420 1423 1426 1429 1432 1434 1435 1439 1441 1445 1447 1447 1452 1456 1459 1480 1488 1518 2857 2876 2879 2887 2889 2893 2899 2919 2932 2932 2946 2948 2948 2949 2957 2968 2971 2975 2984 2996 2998 3005 3011 3011 3051 3063 3081", "structure_Å": "Sc1 0.00 0.00 2.34; C2 -3.06 -0.79 3.79; H3 -3.72 -0.05 4.26; H4 -3.44 -0.97 2.77; H5 -3.15 -1.74 4.35; N6 -1.69 -0.32 3.69; C7 -0.97 0.01 4.76; C8 -1.47 -0.11 6.18; H9 -0.75 -0.67 6.79; H10 -1.57 0.89 6.63; H11 -2.45 -0.61 6.23; N12 0.26 0.45 4.48; C13 1.18 0.80 5.54; H14 1.52 -0.08 6.12; H15 2.07 1.28 5.11; H16 0.74 1.52 6.26; C17 3.41 -0.42 3.04; H18 4.32 -1.01 2.79; H19 3.60 0.61 2.69; H20 3.29 -0.41 4.13; N21 2.21 -0.93 2.36; C22 1.62 -2.02 2.91; C23 2.33 -2.91 3.89; H24 2.18 -2.52 4.92; H25 1.93 -3.93 3.86; H26 3.40 -2.94 3.69; N27 0.34 -2.17 2.57; C28 -0.45 -3.22 3.19; H29 -1.48 -3.15 2.81; H30 -0.48 -3.10 4.29; H31 -0.08 -4.23 2.95; C32 2.28 3.79 2.92; H33 2.39 3.30 3.90; H34 2.29 4.89 3.06; H35 3.17 3.52 2.33; N36 1.09 3.32 2.20; C37 -0.07 3.19 2.86; C38 -0.26 3.82 4.22; H39 0.65 4.28 4.61; H40 -0.62 3.08 4.95; H41 -1.03 4.60 4.14; N42 -1.10 2.56 2.27; C43 -2.38 2.61 2.98; H44 -2.79 3.64 3.01; H45 -2.32 2.23 4.01; H46 -3.11 1.98 2.44; Sc(s) -1.56 2.39 0.05; Al(s) -2.17 -0.44 -0.01; Al(s) 0.65 0.63 -0.33; Al(s) 0.01 -2.37 0.00; Sc(s) 2.73 -1.30 0.06; Al(s) 1.24 3.33 0.23"}}, "notes": ["Whatever has over nine atoms other than H is in a wider cell than the rest. Each energy is taken against its own cell's clean slab.", "In RPBE the reactant lies above the free molecule at this structure, so that method's rates here mean little."], "run_times": ["a search for a fragment's poses with the learned potential PET-MAD (158 atoms): 4,463 s on 16 vCPUs (AMD EPYC).", "a search for a step's saddles with the learned potential PET-MAD (158 atoms): 4,762 s on 16 vCPUs (AMD EPYC).", "rev-vdW-DF2 search for a saddle and its ends in our DFT code, with the learned potential PET-MAD choosing the steps, 2 runs (158 atoms): 865 to 3,368 s each on 16 vCPUs (AMD EPYC).", "rev-vdW-DF2 relaxation of a slab in our DFT code (112 atoms): 53 s on 16 vCPUs (AMD EPYC).", "rev-vdW-DF2 single point on a slab in our DFT code, with a search for lower electronic states, 3 runs (112 to 158 atoms): 47 to 405 s each on 16 vCPUs (AMD EPYC).", "r²SCAN+rVV10 single point on a slab in our DFT code, with a search for lower electronic states, 2 runs (112 to 158 atoms): 153 to 249 s each on 16 vCPUs (AMD EPYC, Intel Xeon).", "optB88-vdW single point on a slab in our DFT code, with a search for lower electronic states, 2 runs (112 to 158 atoms): 37 to 50 s each on 16 vCPUs (AMD EPYC).", "RPBE single point on a slab in our DFT code, with a search for lower electronic states, 2 runs (112 to 158 atoms): 37 to 49 s each on 16 vCPUs (AMD EPYC, Intel Xeon).", "searches for saddles and their ends with a learned potential, and not DFT (158 atoms): 36 s on one shared H100.", "rev-vdW-DF2 force constants of an adsorbate by finite differences in our DFT code, 8 runs (158 atoms): 920 to 3,285 s each on 16 vCPUs (AMD EPYC, Intel Xeon)."]}